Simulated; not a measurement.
{"formula": "Li4SrP2", "space_group": "R-3m", "property": "point defect", "of": {"defect": "Mg on Li's site", "site": ["Li", "6c", 0, 0, 0.1377]}, "method": {"name": "HSE06 supercell at one k-point, with the atoms held where r²SCAN left them after a search in PBEsol, and corrected for its size", "program": "VASP 6.6.1, with our DFT code for the band gap and the permittivities, and pydefect 0.10.1 for the correction"}, "notes": ["Charges from +1 to −1 were calculated, in a supercell of 49 atoms whose images lie 10.2 Å apart. There, at one mean-value k-point, away from Γ, VASP relaxed eleven defect structures with PBEsol, and then, with r²SCAN, the best at each charge that the defect held. A relaxation stops, often at its first step in the second functional, once it is predicted to gain under 4 meV more in the first or 8 meV in the second, and that gain is counted. One that runs out of steps may have up to 50 meV left. The size correction (after Kumagai and Oba) uses a static permittivity of 13.2 to 17.6 by axis. Of two sites it is on the one that is lowest at a charge of +1, by 0.25 eV in PBEsol. Its other charges were started only there, and on another site its levels may differ.", "Only the nearest neighbours are listed, so longer bonds may be left out.", "A shallow level's depth isn't the hybrid's own, since the model takes its mass and permittivity from the study in r²SCAN.", "The remaining notes are on the crystal's structure and ground state.", "The gap in r²SCAN is typically 20 to 30% too narrow, by our tests."], "caution": "Some of these results are doubtful; see the notes after them.", "structure": {"cell": {"a": 4.284, "c": 23.526}, "sites": [["Li", "6c", 0, 0, 0.1377], ["Li", "6c", 0, 0, 0.4298], ["Sr", "3a", 0, 0, 0], ["P", "6c", 0, 0, 0.2458]], "relaxed_in": "r²SCAN", "starting_structure": "a calculated one from the Materials Project"}, "values": {"host_band_gap_eV": 1.65, "stable_charges": [1, 0], "transition_levels": [{"charges": "+1/0", "above_valence_band_eV": 1.62, "below_conduction_band_eV": 0.03, "kind": "shallow donor"}]}, "ground_state": {"method": "r²SCAN", "program": "our DFT code", "energy_above_hull_meV_per_atom": 0, "magnetic_order": "none"}, "notes_on_the_results": {"notes": ["VASP then ran HSE06 on two of the defect's structures and on the perfect cell, with the atoms held. Those are the states that were stable in r²SCAN or might become so, and the hybrid hasn't tested any other charge. The valence-band top is the perfect cell's highest level, moved by r²SCAN's step from its k-point to the true top, and the gap of 1.7 eV is HSE06's by our DFT code.", "As the Fermi level rises through the gap, the defect's charge goes from +1 to 0. (+1/0) is shallow: no deeper state of its electron was found, and a hydrogen-like model with a calculated band mass of 0.45 free-electron masses binds it by roughly 0.029 eV. No negative state was found to be stable in the gap.", "Counting from the valence-band top, the study from r²SCAN's energies, in the same gap, has (+1/0) shallow, about 0.029 eV from the conduction-band bottom by a hydrogen-like model.", "At a charge of +1, it has 4 P at 2.51 to 2.67 Å and 6 Li at 2.75 to 2.93 Å, where Li had 4 P at 2.54 to 2.74 Å and 6 Li at 2.66 to 2.82 Å.", "In HSE06 some of the charge is in a band at a charge of 0, so that state is left out.", "At a charge of −1 the extra electrons spread widely from each of the search's usual starting structures that settled in PBEsol, whose conduction band lies too low. So four distorted starting structures were relaxed again at a k-point where that band lies 0.58 eV higher. None gave a settled structure with those electrons localised in the gap. A DX centre isn't ruled out.", "These further numbers aren't settled. A state at a charge of 0 isn't counted, since some of the charge is in a band. If it is counted, then by HSE06's own states, at +1 and 0, (+1/0) lies 0.00 eV inside the conduction band. The energy of so spread an electron depends on the cell. At its one k-point, the perfect crystal's lowest empty level lies 0.39 eV above the conduction-band bottom, and the electron gains up to 0.15 eV by exchange with itself."], "on_the_method": {"known_error": "Twenty donors' levels were 0.13 eV from measured ones on average, but the eight deeper than 0.1 eV were 0.3 off and the worst 1.2."}}, "run_times": {"this_property": ["Our DFT code, r²SCAN single point (7 atoms, 81 k-points): 5 s on 4 vCPUs (AMD EPYC).", "Our DFT code, HSE06 single point with band energies (7 atoms, 196 k-points, bands at 1 k-point): 28 s on 16 vCPUs (Intel Xeon).", "Our DFT code, r²SCAN single point with band energies (7 atoms, 196 k-points, bands at 4 k-points): 3 s on 4 vCPUs (AMD EPYC).", "Our DFT code, r²SCAN DFPT Γ-point phonons, permittivity and Born charges with their ground state (7 atoms, 196 k-points, further k-points of its own for the field's response): 18 s on 16 vCPUs (AMD EPYC).", "pydefect, finite-size charge corrections, 11 runs: 2 to 4 s each on 4 vCPUs (Intel Xeon), summing to 27 s.", "Its runs, timed or not, include those on the perfect crystal, and the semilocal search for the defect's structures."]}}